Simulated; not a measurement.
{"formula": "NdEr3S6", "space_group": "P2_1/m", "property": "point defect", "of": {"defect": "F on S's site", "site": ["S", "2e", 0.4777, 0.25, 0.1117]}, "method": {"name": "HSE06 supercell at one k-point, with the atoms held where r²SCAN left them after a search in PBEsol, and corrected for its size", "program": "VASP 6.6.1, with our DFT code for the band gap and the permittivities, and pydefect 0.10.1 for the correction"}, "notes": ["Only the nearest neighbours are listed, so longer bonds may be left out.", "A shallow level's depth isn't the hybrid's own, since the model takes its mass and permittivity from the study in r²SCAN.", "The remaining notes are on the crystal's structure and ground state.", "Nd and Er are calculated as trivalent, with their 4f electrons held in the core, so those moments and levels are left out. Their PAW files are pslibrary's, regenerated with an added f projector that was set by agreement with VASP.", "The gap in r²SCAN is typically 20 to 30% too narrow, by our tests."], "caution": "Some of these results are doubtful; see the notes after them.", "structure": {"cell": {"a": 10.992, "b": 3.952, "c": 11.262, "beta": 108.85}, "sites": [["Nd", "2e", 0.0492, 0.25, 0.1952], ["Er", "2e", 0.1614, 0.25, 0.5868], ["Er", "2e", 0.4412, 0.25, 0.3328], ["Er", "2e", 0.6801, 0.25, 0.0019], ["S", "2e", 0.1186, 0.25, 0.9635], ["S", "2e", 0.3944, 0.25, 0.5584], ["S", "2e", 0.4777, 0.25, 0.1117], ["S", "2e", 0.7343, 0.25, 0.7719], ["S", "2e", 0.8027, 0.25, 0.2513], ["S", "2e", 0.9182, 0.25, 0.5932]], "relaxed_in": "r²SCAN", "starting_structure": "a calculated one from the Materials Project"}, "values": {"host_band_gap_eV": 1.8, "stable_charges": [1, 0], "further_charges_may_be_stable": true, "transition_levels": [{"charges": "+1/0", "above_valence_band_eV": 1.76, "below_conduction_band_eV": 0.04, "kind": "shallow donor"}]}, "ground_state": {"method": "r²SCAN", "program": "our DFT code", "energy_above_hull_meV_per_atom": 0, "magnetic_order_without_4f_moments": "none"}, "notes_on_the_results": {"notes": ["Charges from +1 to −1 were calculated, in a supercell of 60 atoms whose images lie 11.0 Å apart. There, at one mean-value k-point, away from Γ, VASP relaxed twelve defect structures with PBEsol, and then, with r²SCAN, the best at each charge that the defect held. A relaxation stops, often at its first step in the second functional, once it is predicted to gain under 4 meV more in the first or 8 meV in the second, and that gain is counted. One that runs out of steps may have up to 50 meV left. The size correction (after Kumagai and Oba) uses a static permittivity of 14.3 to 16.9 by axis. Of three sites it is on the one that is lowest at a charge of +1, by 0.27 and 0.80 eV in PBEsol. Its other charges were started only there, and on another site its levels may differ. Of the six sites that S has, only three were calculated.", "VASP then ran HSE06 on two of the defect's structures and on the perfect cell, with the atoms held. Those are the states that were stable in r²SCAN or might become so, and the hybrid hasn't tested any other charge. The valence-band top is the perfect cell's highest level, moved by r²SCAN's step from its k-point to the true top, and the gap of 1.8 eV is HSE06's by our DFT code. The 4f electrons of Nd and Er are held in the core, so any band edge, level or trapping that they would bring is left out.", "As the Fermi level rises through the gap, the defect's charge goes from +1 to 0. (+1/0) is shallow: no deeper state of its electron was found, and a hydrogen-like model with a calculated band mass of 0.69 free-electron masses binds it by roughly 0.039 eV. No negative state was found to be stable in the gap.", "Counting from the valence-band top, the study from r²SCAN's energies, in the same gap, has (+1/0) shallow, about 0.039 eV from the conduction-band bottom by a hydrogen-like model.", "At a charge of +1, it has 3 Er at 2.32 to 2.45 Å, where S had 4 Er at 2.65 to 2.87 Å (of which 1 Er is now 3.84 Å away), and lies 0.7 Å off the site.", "In HSE06 some of the charge is in a band at a charge of 0, so that state is left out.", "At a charge of −1 the extra electrons spread widely from each of the search's usual starting structures that settled in PBEsol, whose conduction band lies too low. So four distorted starting structures were relaxed again at a k-point where that band lies 0.64 eV higher. None gave a settled structure with those electrons localised in the gap. A DX centre isn't ruled out.", "These further numbers aren't settled. A state at a charge of 0 isn't counted, since some of the charge is in a band. If it is counted, then by HSE06's own states, at +1 and 0, (+1/0) lies 0.05 eV inside the conduction band. The energy of so spread an electron depends on the cell. At its one k-point, the perfect crystal's lowest empty level lies 0.27 eV above the conduction-band bottom, and the electron gains up to 0.09 eV by exchange with itself."], "on_the_method": {"known_error": "Twenty donors' levels were 0.13 eV from measured ones on average, but the eight deeper than 0.1 eV were 0.3 off and the worst 1.2."}}, "run_times": {"this_property": ["Our DFT code, r²SCAN single point (20 atoms, 24 k-points): 19 s on 4 vCPUs (Intel Xeon).", "Our DFT code, HSE06 single point (20 atoms, 48 k-points): 1.9 min on 32 vCPUs (AMD EPYC).", "Our DFT code, r²SCAN single point with band energies (20 atoms, 48 k-points, bands at 4 k-points): 24 s on 4 vCPUs (Intel Xeon).", "Our DFT code, r²SCAN DFPT Γ-point phonons, permittivity and Born charges with their ground state (20 atoms, 48 k-points, 336-point k-mesh for the field's response in a reduced basis): 34 min on 16 vCPUs (Intel Xeon).", "pydefect, finite-size charge corrections, 12 runs: 1 to 4 s each on 4 vCPUs (AMD EPYC), summing to 22 s.", "Its runs, timed or not, include those on the perfect crystal, and the semilocal search for the defect's structures."]}}